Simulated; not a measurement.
{"property": "core-level binding energies and their shifts (XPS)", "surface": "amorphous Al₂O₃ with 7.2 OH per nm²", "species": "HCl (hydrogen chloride), after a reaction on the surface. It is split into Cl (bonded to the surface's Al) and H (bonded to the surface's O). Within the adsorbate 1 Cl–H bond opened. Within the slab 1 Al–O bond opened and 1 Al–O bond formed.", "structure_from": "r²SCAN+rVV10 in our DFT code relaxed it, after a search with a learned potential. That search was for the whole adsorbate and met this product on the way, so other products may lie lower, and the barrier to it wasn't calculated. In that functional it lies at -1.43 eV from the clean slab and the free adsorbate.", "series": ["Core levels of the products of the adsorption of the hydrides of Si, P, S and Cl on amorphous Al₂O₃ with 7.2 OH per nm², changing the element", "Core levels of the products of the adsorption of the hydrogen halides on amorphous Al₂O₃ with 7.2 OH per nm², changing the halogen", "Core levels of the products of the adsorption of chlorinating gases on amorphous Al₂O₃ with 7.2 OH per nm², changing the gas", "Core levels of the products of the adsorption of HCl on hydroxylated amorphous oxides, changing the oxide", "Core levels of the products of the adsorption of HCl on hydroxylated Al₂O₃, changing its form and face", "Core levels of the products of the adsorption of HCl on amorphous Al₂O₃, changing how the surface is ended"], "slab": "The slab was cut from a glass that the learned potential PET-MAD-S 1.6 quenched from the melt, and that r²SCAN+rVV10 relaxed to zero stress. Its lower part is held, and carries three split water molecules. That potential placed the water, and annealed the slab, and r²SCAN+rVV10 then chose among several forms. Here its cell has 36 Al, 61 O, 15 H and Cl in all, on 1.11 nm², which makes 0.90 of the added species per nm². This is one patch of 1.1 nm² of one glass, whose sites differ from each other and from other patches'. The clean face is metastable, as a rearranged form of a slab of 111 atoms lies about 1.0 eV lower in r²SCAN+rVV10.", "definition": "A binding energy is the energy that takes one electron out of that atom's core shell, with the other electrons relaxed and the nuclei held, as in the main line of an X-ray photoelectron spectrum (XPS). It counts from the clean face's vacuum level, with the substrate's own lines held where they are on the clean face, as spectra are aligned in practice. A measured spectrum counts from the sample's Fermi level, and so lies several eV lower, so it's the distances between the lines here, the substrate's included, that compare with one. A shift is this line less the other, so that a positive one is a higher binding energy. Its initial-state part is the change in the depth of the shell's Kohn–Sham level without a hole, and its final-state part is the rest, which is negative where the hole is better screened. Satellites, multiplets and vibrations are left out.", "method": "Plane-wave PAW DFT in VASP 6.6.1, in r²SCAN, HSE06 and PBEsol, all on that one structure, with a cutoff of 450 eV, real-space projectors, Gaussian smearing of 0.05 eV, the Γ point, and the Coulomb kernel cut off across the vacuum. The PAW files are Al_GW, O, H and Cl_GW. Each energy is the difference of two self-consistent total energies, with and without the hole (ΔSCF). The hole is spherical and has no spin, and the rest of the core is frozen. The runs have no spin. The electron leaves the slab. Our own classical correction turns the thin slab, with a hole in every cell, into a thick solid with one hole. It treats the hole as a charge in a layered dielectric (after Komsa and Pasquarello, Phys. Rev. Lett. 110, 095505, 2013), whose permittivity is the slab's own answer to a field in r²SCAN. With a hole the bands' fillings are held, with few or no empty bands, so VASP's warnings of too few bands and of their order are expected. The energy is minimised until a step gains under 3 meV, or for at most 16 steps (twice, if those still gain over 30), in PBEsol from the ground state's orbitals, and then in each other functional from the last one's. That aims at the state which grows out of the ground state, though where the hole pulls an empty level down, electrons can drift into it. Charges are Bader's, from critic2, and count the hole's own. They're only a rough guide to a shift, since a hole makes its atom's basin swell, and the border between two atoms of one element moves easily. So a species' gain of Bader electrons overstates what the hole draws from the slab, most of all where its atom is bonded to the surface. A bond here is a distance within about 0.4 Å of the sum of two covalent radii.", "scale": "The calculation gives only differences, so each functional is made to match one measured line of each element, which no shift depends on: Cl 2p3/2 at 207.39 eV in HCl gas (as given by Beach, 1985); Al 2p3/2 at 72.7 eV from the Fermi level in aluminium (as given by Preobrajenski et al., 2021), with HSE06 made to match r²SCAN on AlCl3 gas instead; O 1s at 539.9 eV in H2O gas (as given by Ozaki et al., 2016). ", "known_errors": "Our lab check was on OH, water and small molecules on oxides, half of them on TiO₂. r²SCAN missed 14 measured shifts between two lines of one element in one sample by 0.30 eV on average, or 11% of their mean size (HSE06 by 0.31 eV and PBEsol by 0.29 eV), and by 1.1 at most, and had the right sign in 14 of the 14 of 0.2 eV or more. It missed 4 distances between lines of unlike elements by 0.34 eV on average, or 0.16% (HSE06 by 0.26 eV and PBEsol by 0.53 eV), and by 0.5 at most. That met our own marks. It had no case like this one, with such a species on this sort of substrate, so these values' errors may be larger. The scale of Al is set in a metallic crystal, and carries over to other materials less well. On such scales r²SCAN's binding energies of gases were off from measurements by -0.1 to +0.1 eV for Sn, -1.2 to -0.3 eV for Ti, -1.1 to -0.3 eV for Cr, +0.3 to +0.4 eV for Fe and +0.2 to +0.9 eV for Co (at most 0.3%), and no other element was tested. A distance between such a line and another element's has that error too, and shifts between like compounds should be surer. On the molecules by which we chose the PAW files, r²SCAN's shifts differed on average from those of all-electron PySCF, whose whole core relaxes, by 0.09 eV for Cl (3%; 7 molecules; 0.03 eV in the final-state part alone), 0.15 eV for Al (6%; 6 molecules; 0.09 eV in the final-state part alone) and 0.03 eV for O (2%; 8 molecules; 0.05 eV in the final-state part alone). In tests on a few insulators and semiconductors, a line moved by 0.03 eV on average and 0.16 at most with the holes twice as far apart, at the same coverage (21 holes, in PBEsol); by 0.03 eV on average and 0.10 at most with a thicker slab (9 holes, in PBEsol); by 0.01 eV on average and 0.08 at most with a finer k-mesh (15 holes, in PBEsol); by 0.03 eV on average and 0.13 at most with a cutoff of 600 eV and exact projectors (9 holes, in r²SCAN). Between our thin slabs of one compound, the distance of the substrate's own lines from each other varies by up to about 0.4 eV (0.7 in SrTiO₃). No shift of a surface species from a free molecule was checked against measurements, and such a one also has the error of the face's vacuum level. The lines are for this coverage, and include the field of the species in the other cells. In three PBEsol tests outside metals, a quarter of the coverage moved a line by 0.14 to 0.37 eV, or 14 to 27% of the species' change to the vacuum level. A line also depends on its structure: bonds 0.02 Å shorter moved one molecule's Hf 4f by 0.22 eV.", "substrate": {"about": "Its own lines are of a hole on one atom near the clean slab's middle, which is only 5 Å under its outermost atoms, moved by their initial-state shifts to the mean of that element's atoms there.", "binding_energy_eV": {"Al 2p3/2": {"r²SCAN": 79.2, "HSE06": 79.16, "PBEsol": 78.93}, "O 1s": {"r²SCAN": 536.03, "HSE06": 535.99, "PBEsol": 536.04}}, "standard_deviation_of_those_atoms'_levels_in_r²SCAN_eV": {"Al": 0.38, "O": 0.44}, "electronic_permittivity_in_the_slab's_middle_in_r²SCAN": 2.8, "change_of_the_vacuum_level_from_the_clean_face's_in_r²SCAN_eV": -0.25}, "lines": [{"line": "Cl 2p3/2", "atom": "Cl1", "which_is": "Cl, bonded to Al of the surface", "atoms_like_it_with_itself": 1, "bond_lengths_ang": {"surface Al": [2.15]}, "height_over_the_clean_face's_outermost_heavy_atom_ang": 0.4, "binding_energy_eV": {"r²SCAN": 204.1, "HSE06": 204.1, "PBEsol": 204.07}, "shifts": [{"from": "free HCl's Cl bonded to H", "eV": {"r²SCAN": -3.29, "HSE06": -3.29, "PBEsol": -3.32}, "initial-state_part_in_r²SCAN_eV": -1.48, "final-state_part_in_r²SCAN_eV": -1.81}], "in_r²SCAN": {"bader_charge_without_and_with_the_hole_e": [-0.84, 0.02], "species'_gain_of_bader_electrons_with_the_hole": 0.14, "correction_for_the_hole's_images_already_included_eV": 2.99}}, {"line": "Al 2p3/2", "atom": "Al2", "which_is": "surface Al bonded to 4 O, and to Cl of the species", "atoms_like_it_with_itself": 1, "bond_lengths_ang": {"O": [1.77, 1.84, 1.9, 2.08], "species Cl": [2.15]}, "height_over_the_clean_face's_outermost_heavy_atom_ang": -1.5, "binding_energy_eV": {"r²SCAN": 79.94, "HSE06": 79.91, "PBEsol": 79.64}, "shifts": [{"from": "the substrate's own line", "eV": {"r²SCAN": 0.74, "HSE06": 0.75, "PBEsol": 0.71}, "initial-state_part_in_r²SCAN_eV": 0.57, "final-state_part_in_r²SCAN_eV": 0.17}], "in_r²SCAN": {"bader_charge_without_and_with_the_hole_e": [2.48, 2.86], "correction_for_the_hole's_images_already_included_eV": 2.79}}, {"line": "O 1s", "atom": "O3", "which_is": "surface O bonded to 2 H and Al", "atoms_like_it_with_itself": 1, "bond_lengths_ang": {"H": [0.97, 0.97], "Al": [2.0]}, "height_over_the_clean_face's_outermost_heavy_atom_ang": -0.1, "binding_energy_eV": {"r²SCAN": 540.7, "HSE06": 540.71, "PBEsol": 540.54}, "shifts": [{"from": "the substrate's own line", "eV": {"r²SCAN": 4.67, "HSE06": 4.72, "PBEsol": 4.5}, "initial-state_part_in_r²SCAN_eV": 2.97, "final-state_part_in_r²SCAN_eV": 1.7}], "in_r²SCAN": {"bader_charge_without_and_with_the_hole_e": [-1.42, null], "correction_for_the_hole's_images_already_included_eV": 2.93}}, {"line": "Al 2p3/2", "atom": "Al4", "which_is": "surface Al bonded to 6 O", "atoms_like_it_with_itself": 1, "bond_lengths_ang": {"O": [1.84, 1.87, 1.9, 1.93, 2.0, 2.03]}, "height_over_the_clean_face's_outermost_heavy_atom_ang": -2.0, "binding_energy_eV": {"r²SCAN": 80.02, "HSE06": 79.99, "PBEsol": 79.72}, "shifts": [{"from": "the substrate's own line", "eV": {"r²SCAN": 0.83, "HSE06": 0.83, "PBEsol": 0.79}, "initial-state_part_in_r²SCAN_eV": 0.6, "final-state_part_in_r²SCAN_eV": 0.23}], "in_r²SCAN": {"bader_charge_without_and_with_the_hole_e": [2.52, 2.98], "correction_for_the_hole's_images_already_included_eV": 2.69}}], "agreement_of_the_functionals": {"shifts_whose_sign_they_agree_on": 4, "shifts_whose_sign_they_disagree_on": 0, "their_mean_span": "0.08 eV, or 3% of the shifts' mean size"}, "clean_face's_top_atoms'_binding_energies_in_r²SCAN_eV": ["O bonded to H and 2 Al, 1.3 Å deep: 537.32", "O bonded to H and 2 Al, 2.4 Å deep: 537.54", "Al bonded to 5 O, 1.4 Å deep: 79.40", "Al bonded to 5 O, 3.2 Å deep: 79.84", "O bonded to H and Al, 0.0 Å deep: 536.31", "O bonded to H and Al, 0.5 Å deep: 537.19", "O bonded to H and 3 Al, 2.9 Å deep: 537.35", "Al bonded to 6 O, 2.8 Å deep: 79.67", "O bonded to 3 Al, 2.8 Å deep: 535.97", "O bonded to 3 Al, 2.8 Å deep: 536.76", "Al bonded to 4 O, 3.0 Å deep: 79.31", "O bonded to 2 Al, 2.5 Å deep: 535.84"], "structure": {"about": "In Å, with z along the outward normal. The atoms with lines are numbered, and the rest of the species and the slab's nearest atoms follow.", "cell_ang": [[10.363, 0.0, 0.0], [-0.074, 10.699, 0.0], [0.0, 0.0, 22.0]], "atoms": ["Cl1 0.00 0.00 0.00", "Al2 -1.08 -0.05 -1.86", "O3 -3.21 2.93 -0.46", "Al4 -2.64 3.10 -2.36", "H -2.42 2.74 0.08", "H -3.81 2.19 -0.38", "O -1.60 1.59 -2.28", "O -0.82 -1.65 -2.73", "O -1.32 4.25 -1.71", "O -4.23 2.15 -2.75", "O -2.65 -1.00 -1.36", "O -3.77 4.60 -2.82", "O -1.65 3.39 -4.12", "O 0.39 0.36 -3.27", "H -1.60 5.10 -1.31", "H -3.24 -0.83 -0.63", "Al -5.11 3.58 -3.34", "Al -0.62 1.83 -3.84", "H 1.35 0.71 -2.98", "Al -2.12 -2.63 -2.04", "Al -0.29 4.49 -3.21", "Al 0.53 -1.34 -3.96", "O -2.59 0.57 -4.46", "Al -4.23 0.79 -3.89", "Al -3.19 5.94 -3.78", "O 0.65 2.96 -3.13", "O -1.44 6.11 -3.69"]}, "run_times": ["the ground state of a slab in VASP, in PBEsol and then r²SCAN and then HSE06, with its answer to a field (113 atoms): 740 s on 16 vCPUs (AMD EPYC).", "a core hole of a slab in VASP, in PBEsol and then r²SCAN and then HSE06, 4 runs (113 atoms): 305 to 420 s each on 16 vCPUs (AMD EPYC, Intel Xeon)."]}